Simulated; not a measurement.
{"material": "amorphous SiO₂/largely crystalline HfO₂ with an oxide layer of 75% Pb and 25% Cs", "family": "dipole layers between amorphous silica and largely crystalline hafnia", "design": {"dopant": "Cs", "codopant": "Pb", "share": 75}, "added_cations_1e14_per_cm2": {"Cs": 1.81, "Pb": 5.44}, "method": "Learned potentials made this structure. NEP89 quenched the two films, and PET-MAD relaxed them, and then, with every mass set to 25 u, melted the middle of the stack at 5000 K, held it at 3200 K for 4.5 ps, cooled it to 1400 K in 9 ps and then to 100 K, and relaxed it. r²SCAN at 500 eV (PAW, Γ point, dipole correction) then relaxed it for up to 12 steps, towards 0.12 eV/Å. Atoms tagged 0 stayed where the potentials put them, and those tagged 2 moved as one body. The undoped stacks' and crystalline oxides' values were calculated beforehand in the DFT code, with the same PAW files. A threshold shift is the vacuum step of a blank, which is the same stack with a layer of HfO₂, less this stack's.", "check_against_measurements": "This method missed its check: for six elements, differences between mean shifts were 0.32 V off, where 0.25 was allowed and predicting no change gives 0.44. That supports a large change's direction, and not its size. The other quantities are unchecked. No measured shift was compared for Cs. No measured shift was compared for Pb.", "limits": "There is no silicon channel, gate metal or fixed charge, and the layer was put at the interface by hand. The potentials have no explicit long-range electrostatics. PET-MAD's energies favour large dipoles more than r²SCAN's do, so it probably exaggerates differences between layers. The slab's free faces can set its gap. The melt's height is fixed by an assumed volume for each oxide, which the added thickness mostly repeats.", "note": "This is one small glass. Its step scatters from glass to glass by 0.6 to 1.2 V, depending on the layer, so only the mean of many is a prediction. A state's shares are as the DFT code divides it among the atoms, and another division would give other shares.", "zero_of_the_shifts": "The blank only adds HfO₂ to HfO₂, which should shift nothing, yet its vacuum step lies 0.26 ± 0.05 V from that of the stack with no layer, for an unknown cause. So the zero of these shifts is unsure by about that much, and those from the blank were mostly more negative than the measured ones.", "threshold_shift_of_all_cells_V": {"mean": -1.32, "standard_error": 0.08, "cells": 127, "mean_from_the_stack_with_no_layer": -1.052}, "r2SCAN": {"vacuum_step_hafnia_less_silica_eV": -0.515, "slab_gap_eV": 3.815, "highest_filled_state_shares": {"Si": 0.0, "O": 0.95, "Hf": 0.05, "Pb": 0.0, "Cs": 0.0}, "lowest_empty_state_shares": {"Si": 0.02, "O": 0.45, "Hf": 0.11, "Pb": 0.4, "Cs": 0.02}, "threshold_shift_V": -1.013, "largest_force_left_eV_per_angstrom": 0.107, "dopants": {"Cs": {"effective_coordination_number": 6.92, "oxygen_bond_angstrom": 3.082, "share_of_its_oxygens_on_Si": 0.41, "share_of_its_oxygens_on_Hf": 0.71}, "Pb": {"effective_coordination_number": 3.61, "oxygen_bond_angstrom": 2.354, "share_of_its_oxygens_on_Si": 0.39, "share_of_its_oxygens_on_Hf": 0.89}}, "Si_O_Si_bridges": 44, "oxygens_on_one_Si": 9, "O_O_bonds": 0}, "structure_from_the_learned_potentials": {"cell_angstrom": [10.5, 10.5, 30.0], "elements": "Si O O O O O O O O O Si O Si O O Si Si Si O O O O Si O O O O O Si O O Si O O O Si Si O O O O O O O O Si O Si O O Si Si Si O Si Si Si Si O O Si O O Si O O O Si O O Si O O O Hf Hf Hf O O Hf Hf O O O O Hf O O O Hf O O Hf O O O Hf O O Hf Hf Hf O Hf O O O O Hf O Hf O O O Hf Hf O O O O Hf O Hf O Hf O O O O Hf O O O O O O O Hf O O O O Hf Hf Pb O O Pb O Pb O O O Cs Pb Cs Pb Pb O", "tags": "101111111000101100001001001001001111110001001000101111111000110011000111211211111111222211121212121221211221222221112122212122121222112111211222111111111111111", "positions_angstrom": [[6.599, 4.563, 11.864], [1.604, 3.578, 8.761], [8.828, 1.655, 9.854], [1.456, 0.988, 13.012], [7.73, 5.681, 12.232], [8.151, 9.612, 9.863], [7.406, 0.557, 11.859], [5.624, 5.174, 10.776], [5.53, 9.553, 10.668], [5.848, 6.997, 9.124], [1.526, 3.075, 7.228], [8.261, 9.441, 5.497], [8.303, 1.869, 11.372], [1.726, 1.472, 7.163], [9.735, 7.26, 12.096], [1.128, 7.398, 14.608], [8.939, 3.014, 6.143], [4.393, 4.19, 7.17], [9.164, 0.213, 7.62], [5.529, 4.785, 6.112], [2.978, 9.883, 10.248], [5.599, 0.946, 6.326], [9.341, 0.075, 6.002], [3.267, 0.61, 14.918], [7.541, 5.536, 7.681], [2.897, 3.779, 6.565], [2.542, 7.518, 15.425], [0.413, 10.182, 5.741], [8.28, 0.438, 8.941], [1.531, 7.114, 12.983], [4.138, 5.215, 8.403], [7.196, 8.347, 6.129], [0.764, 5.518, 10.797], [7.386, 8.315, 11.966], [0.718, 0.402, 10.449], [1.868, 1.332, 14.561], [1.476, 9.602, 9.713], [6.144, 2.301, 20.944], [1.435, 9.415, 7.981], [3.192, 10.084, 6.092], [8.231, 4.339, 5.44], [9.726, 1.917, 12.174], [5.116, 2.912, 7.866], [6.744, 0.899, 8.655], [8.377, 6.792, 9.903], [7.1, 5.345, 6.122], [7.702, 2.66, 7.167], [7.386, 6.855, 8.625], [3.806, 7.556, 9.977], [7.171, 6.848, 5.442], [1.817, 4.304, 10.262], [4.519, 5.994, 9.775], [0.765, 1.563, 11.633], [7.411, 3.201, 11.481], [4.299, 9.122, 9.671], [8.275, 7.001, 11.494], [7.08, 9.653, 11.076], [1.708, 10.411, 6.724], [7.702, 8.119, 7.659], [9.097, 1.572, 5.351], [6.458, 4.021, 14.789], [5.858, 4.266, 13.28], [4.488, 10.1, 8.321], [6.295, 1.896, 7.464], [0.98, 8.209, 10.428], [0.841, 1.03, 15.827], [5.653, 8.899, 6.147], [4.717, 10.113, 6.712], [10.487, 3.394, 6.654], [1.485, 2.973, 11.225], [0.735, 6.999, 11.506], [3.2, 5.066, 10.579], [4.653, 5.958, 24.648], [2.503, 4.771, 16.765], [3.414, 7.728, 17.26], [6.092, 9.461, 23.122], [1.827, 0.764, 20.397], [0.854, 9.379, 20.827], [3.336, 9.876, 20.498], [2.183, 4.077, 20.472], [5.733, 7.688, 20.258], [6.196, 5.936, 20.969], [5.516, 0.242, 18.583], [6.448, 4.545, 18.073], [2.211, 5.96, 24.597], [0.841, 2.46, 23.116], [9.904, 9.46, 24.648], [4.977, 0.711, 22.83], [4.868, 6.299, 17.052], [4.433, 4.365, 17.658], [1.036, 4.116, 18.768], [10.226, 7.71, 22.834], [6.686, 9.473, 17.197], [4.978, 7.709, 22.835], [3.782, 4.601, 19.481], [10.227, 4.211, 22.832], [2.131, 7.848, 20.39], [2.211, 2.46, 24.59], [2.756, 9.683, 17.571], [8.757, 4.208, 24.225], [6.094, 2.46, 23.127], [0.462, 5.614, 17.452], [9.904, 5.959, 24.648], [7.194, 6.257, 17.127], [6.048, 9.509, 21.014], [4.977, 4.209, 22.834], [2.253, 0.708, 22.635], [3.493, 2.351, 17.383], [0.842, 5.961, 23.122], [2.211, 9.464, 24.595], [3.505, 4.207, 24.222], [7.462, 2.462, 24.604], [7.505, 4.205, 22.641], [6.797, 7.885, 18.602], [1.435, 2.718, 17.16], [4.118, 0.497, 16.763], [7.505, 0.715, 22.641], [0.916, 2.482, 21.05], [7.504, 7.71, 22.64], [4.652, 9.459, 24.646], [3.505, 0.708, 24.22], [1.024, 1.248, 18.553], [6.091, 5.958, 23.124], [8.469, 10.42, 16.826], [3.506, 7.708, 24.224], [7.462, 9.463, 24.595], [0.396, 6.119, 15.333], [2.255, 4.211, 22.636], [1.553, 7.221, 18.354], [8.756, 7.709, 24.224], [9.905, 2.458, 24.645], [10.226, 0.709, 22.83], [3.368, 2.051, 20.304], [9.074, 6.084, 17.782], [4.652, 2.457, 24.649], [3.931, 7.554, 19.44], [10.29, 3.775, 16.548], [4.937, 0.735, 20.432], [7.462, 5.961, 24.597], [7.575, 2.826, 14.815], [1.445, 6.0, 20.922], [2.254, 7.709, 22.64], [0.842, 9.46, 23.12], [8.757, 0.709, 24.225], [9.685, 4.184, 14.445], [1.905, 2.946, 14.831], [6.036, 0.679, 16.123], [7.446, 4.105, 20.293], [0.256, 8.731, 14.852], [8.662, 9.436, 14.615], [7.327, 5.288, 15.346], [7.466, 8.02, 16.007], [5.102, 3.778, 15.649], [4.315, 8.788, 13.379], [0.462, 9.761, 17.301], [8.716, 0.246, 20.227], [3.207, 4.743, 14.552], [7.637, 2.08, 16.939], [4.861, 8.955, 16.497]]}, "structure_after_r2SCAN": {"cell_angstrom": [10.5, 10.5, 30.0], "elements": "Si O O O O O O O O O Si O Si O O Si Si Si O O O O Si O O O O O Si O O Si O O O Si Si O O O O O O O O Si O Si O O Si Si Si O Si Si Si Si O O Si O O Si O O O Si O O Si O O O Hf Hf Hf O O Hf Hf O O O O Hf O O O Hf O O Hf O O O Hf O O Hf Hf Hf O Hf O O O O Hf O Hf O O O Hf Hf O O O O Hf O Hf O Hf O O O O Hf O O O O O O O Hf O O O O Hf Hf Pb O O Pb O Pb O O O Cs Pb Cs Pb Pb O", "tags": "101111111000101100001001001001001111110001001000101111111000110011000111211211111111222211121212121221211221222221112122212122121222112111211222111111111111111", "positions_angstrom": [[6.613, 4.541, 11.735], [1.604, 3.578, 8.761], [8.854, 1.66, 9.81], [1.506, 0.82, 12.768], [7.665, 5.705, 12.175], [8.15, 9.608, 9.843], [7.42, 0.584, 11.812], [5.606, 5.127, 10.677], [5.522, 9.584, 10.656], [5.848, 6.997, 9.124], [1.526, 3.075, 7.228], [8.261, 9.441, 5.497], [8.337, 1.876, 11.328], [1.726, 1.472, 7.163], [9.742, 7.227, 12.052], [1.206, 7.256, 14.389], [8.939, 3.014, 6.143], [4.393, 4.19, 7.17], [9.164, 0.213, 7.62], [5.529, 4.785, 6.112], [2.948, 9.88, 10.243], [5.599, 0.946, 6.326], [9.341, 0.075, 6.002], [3.349, 0.375, 14.618], [7.541, 5.536, 7.681], [2.897, 3.779, 6.565], [2.626, 7.305, 15.175], [0.413, 10.182, 5.741], [8.28, 0.438, 8.941], [1.598, 6.999, 12.776], [4.138, 5.215, 8.403], [7.196, 8.347, 6.129], [0.697, 5.499, 10.649], [7.388, 8.324, 11.917], [0.686, 0.427, 10.291], [1.964, 1.13, 14.3], [1.46, 9.601, 9.67], [6.206, 2.096, 20.567], [1.435, 9.415, 7.981], [3.192, 10.084, 6.092], [8.231, 4.339, 5.44], [9.766, 1.898, 12.113], [5.116, 2.912, 7.866], [6.744, 0.899, 8.655], [8.398, 6.796, 9.876], [7.1, 5.345, 6.122], [7.702, 2.66, 7.167], [7.386, 6.855, 8.625], [3.807, 7.572, 9.963], [7.171, 6.848, 5.442], [1.808, 4.312, 10.234], [4.507, 6.013, 9.756], [0.781, 1.542, 11.507], [7.504, 3.245, 11.336], [4.283, 9.147, 9.678], [8.27, 7.007, 11.464], [7.075, 9.675, 11.049], [1.708, 10.411, 6.724], [7.702, 8.119, 7.659], [9.097, 1.572, 5.351], [6.522, 3.771, 14.538], [5.846, 4.132, 13.091], [4.488, 10.1, 8.321], [6.295, 1.896, 7.464], [0.933, 8.207, 10.343], [0.903, 0.839, 15.527], [5.653, 8.899, 6.147], [4.717, 10.113, 6.712], [10.487, 3.394, 6.654], [1.497, 2.978, 11.193], [0.716, 6.966, 11.379], [3.167, 5.113, 10.569], [4.703, 5.736, 24.274], [2.576, 4.57, 16.464], [3.513, 7.529, 16.996], [6.141, 9.239, 22.748], [1.888, 0.554, 20.039], [0.905, 9.166, 20.464], [3.399, 9.666, 20.138], [2.212, 3.864, 20.126], [5.801, 7.464, 19.939], [6.284, 5.708, 20.605], [5.597, 0.072, 18.228], [6.499, 4.378, 17.797], [2.261, 5.738, 24.223], [0.891, 2.238, 22.742], [9.953, 9.238, 24.274], [5.027, 0.489, 22.456], [4.929, 6.079, 16.7], [4.494, 4.148, 17.365], [1.077, 3.905, 18.424], [10.276, 7.488, 22.46], [6.772, 9.257, 16.864], [5.028, 7.487, 22.461], [3.815, 4.413, 19.164], [10.277, 3.989, 22.458], [2.169, 7.634, 20.045], [2.261, 2.238, 24.216], [2.845, 9.501, 17.247], [8.807, 3.986, 23.851], [6.144, 2.238, 22.753], [0.51, 5.425, 17.151], [9.953, 5.737, 24.274], [7.244, 6.061, 16.83], [6.112, 9.298, 20.647], [5.027, 3.986, 22.46], [2.302, 0.485, 22.261], [3.55, 2.136, 17.085], [0.892, 5.738, 22.748], [2.261, 9.241, 24.221], [3.555, 3.985, 23.848], [7.512, 2.24, 24.23], [7.555, 3.983, 22.267], [6.847, 7.682, 18.274], [1.502, 2.53, 16.827], [4.227, 0.307, 16.452], [7.554, 0.493, 22.267], [0.959, 2.26, 20.681], [7.554, 7.487, 22.266], [4.702, 9.237, 24.272], [3.555, 0.486, 23.846], [1.076, 1.052, 18.214], [6.141, 5.736, 22.75], [8.56, 10.232, 16.554], [3.556, 7.486, 23.85], [7.512, 9.241, 24.221], [0.438, 5.986, 15.072], [2.305, 3.989, 22.262], [1.615, 7.025, 18.019], [8.806, 7.487, 23.85], [9.955, 2.236, 24.271], [10.276, 0.487, 22.456], [3.424, 1.838, 19.953], [9.12, 5.883, 17.475], [4.702, 2.235, 24.275], [3.995, 7.34, 19.128], [10.357, 3.599, 16.196], [4.995, 0.531, 20.082], [7.512, 5.739, 24.223], [7.64, 2.59, 14.44], [1.464, 5.781, 20.565], [2.304, 7.487, 22.266], [0.892, 9.238, 22.746], [8.807, 0.487, 23.851], [9.683, 4.097, 14.148], [2.046, 2.739, 14.57], [6.137, 0.44, 15.746], [7.556, 3.883, 19.938], [0.381, 8.611, 14.624], [8.789, 9.343, 14.355], [7.419, 5.026, 15.087], [7.55, 7.818, 15.67], [5.195, 3.495, 15.414], [4.475, 8.452, 13.257], [0.56, 9.556, 17.022], [8.77, 0.006, 19.864], [3.293, 4.563, 14.279], [7.707, 1.87, 16.599], [4.941, 8.746, 16.206]]}, "run_times": ["melt and quench of 2 cells with the learned potential PET-MAD, 64 runs (159 atoms): 3,173 to 6,071 s each on 4 vCPUs (AMD EPYC).", "r²SCAN relaxation, 127 runs (159 atoms): 117 to 1,198 s each on 16 vCPUs (AMD EPYC, Intel Xeon).", "HSE06 single point, 4 runs (159 atoms): 474 to 796 s each on 16 vCPUs (AMD EPYC, Intel Xeon)."]}